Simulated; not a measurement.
{"formula": "Ru2Re(NH3)10Cl10", "space_group": "C2/m", "property": "effective masses", "method": {"name": "r²SCAN+rVV10 without spin–orbit coupling or phonons, as the bare bands' conductivity masses, averaged over each edge's carriers at 300 K", "program": "The DFT code and BoltzTraP2 26.3.1"}, "notes": ["A carrier's mass is the harmonic mean over directions.", "The distance to the next band is the least at one k-point, among the states within 0.1 eV of the edge.", "Spin–orbit coupling on its heavy atoms can change the masses markedly.", "The moments are held in their order, which a real crystal may have lost at 300 K. Another order, even of nearly the same energy, can halve or double a heavy mass.", "Values are capped at 50 mₑ. A heavier mass is only rough, and the interpolation's noise can make it far too light.", "The remaining notes are on the crystal's structure and ground state.", "Without a U, the gap in r²SCAN+rVV10 of a compound with moments on an open d shell can be several times too narrow.", "The magnetic orders were compared without spin–orbit coupling, which is strong on Re, and can change which is lowest.", "r²SCAN+rVV10 can choose the wrong magnetic order, or give one to a crystal that really has none."], "caution": "Some of these results are doubtful; see the notes after them.", "values": {"electron_mass_mₑ": "over 50", "electron_masses_by_direction_mₑ": {"at 2° from the normal to the ab plane": "over 50", "along b": "over 50", "at 2° from a": "over 50"}, "electron_density_of_states_mass_mₑ": 14, "effective_density_of_conduction_states_at_300_K_per_cm3": 1.3e+21, "distance_to_the_next_conduction_band_of_its_spin_eV": 0.0, "hole_mass_mₑ": 26, "hole_masses_by_direction_mₑ": {"along b": 16, "at 15° from the normal to the ab plane": 21, "at 15° from a": "over 50"}, "hole_density_of_states_mass_mₑ": 8.6, "effective_density_of_valence_states_at_300_K_per_cm3": 6.3e+20, "distance_to_the_next_valence_band_of_its_spin_eV": 0.0}, "structure": {"cell": {"a": 11.054, "b": 7.986, "c": 13.282, "beta": 99.98}, "sites": [["Ru", "4i", 0.3272, 0, 0.6976], ["Re", "2a", 0, 0, 0], ["N", "4i", 0.5029, 0, 0.7879], ["N", "8j", 0.1127, 0.3101, 0.3942], ["N", "8j", 0.2347, 0.3141, 0.2098], ["H", "4i", 0.4329, 0, 0.2599], ["H", "8j", 0.0199, 0.3984, 0.8349], ["H", "8j", 0.0205, 0.2867, 0.3805], ["H", "8j", 0.1334, 0.344, 0.4696], ["H", "8j", 0.1559, 0.1983, 0.3882], ["H", "8j", 0.1825, 0.3003, 0.1389], ["H", "8j", 0.1794, 0.1544, 0.8022], ["H", "8j", 0.2589, 0.3008, 0.7559], ["Cl", "4g", 0, 0.2944, 0], ["Cl", "4i", 0.0114, 0, 0.1807], ["Cl", "4i", 0.1337, 0, 0.5946], ["Cl", "4i", 0.2159, 0, 0.0225], ["Cl", "4i", 0.319, 0, 0.3763]], "relaxed_in": "r²SCAN+rVV10", "starting_structure": "a calculated one from the Materials Project"}, "ground_state": {"method": "r²SCAN+rVV10", "program": "dft", "energy_above_hull_meV_per_atom": 36, "magnetic_order": "antiferromagnetic"}, "notes_on_the_results": {"notes": ["Electrons: 88 mₑ at 2° from the normal to the ab plane, 100 along b and 320 at 2° from a, with a harmonic mean of 120. Their density-of-states mass, with all bands and valleys, is 14.0 mₑ. At the edge's own wavevector, the next band of its spin lies 0.06 eV higher. Among the states within 0.1 eV of the edge, that vertical distance falls to zero.", "Holes: 15.8 mₑ along b, 20.9 at 15° from the normal to the ab plane and 300 at 15° from a, with a harmonic mean of 26.2. Their density-of-states mass, with all bands and valleys, is 8.58 mₑ. At the edge's own wavevector, the next band of its spin lies 0.09 eV lower. Among the states within 0.1 eV of the edge, that vertical distance falls to zero.", "The gap of these bands, 0.75 eV, is well under HSE06's, 2.39, so their edges may be other states than the real ones, or have other shapes.", "The magnetic cell is twice as large as the crystal's primitive cell. That folds the bands, so the next band can be the same one, brought from another wavevector.", "A check of the slopes at some points suggests that the interpolation makes the holes about 8% too heavy."], "on_the_method": {"known_error": "We have no test on magnets or on crystals of molecules or on bands as narrow as its electrons' and holes', whose masses depend strongly on the functional, and whose real carriers often hop as small polarons."}}, "run_times": {"this_property": ["r²SCAN+rVV10 single point with band energies, 6 runs (106 atoms, 36 k-points, spin-polarised): from 69 s (bands at 21 k-points) to 6.5 min (bands at 160 k-points) on 16 vCPUs (AMD EPYC), summing to 23 min.", "BoltzTraP2, band interpolation and Boltzmann transport (106 atoms, 18 bands, 21 irreducible k-points): 3 s on 4 vCPUs (AMD EPYC).", "Together these used 6.1 vCPU-hours."]}}